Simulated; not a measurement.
{"formula": "GeSi", "space_group": "F-43m", "property": "point defect", "of": {"defect": "In on Ge's site"}, "method": {"name": "DD-RSH-CAM supercell at one k-point, with the atoms relaxed from where r²SCAN left them after a search in PBEsol, and corrected for its size, with r²SCAN's changes of energy in a larger supercell of 128 atoms", "program": "VASP 6.6.1, with our DFT code for the band gap and the permittivities, our DFT code for the step to the valence-band top, and pydefect 0.10.1 for the correction", "known_error": "Four deep acceptors' levels were 0.4 to 1.2 eV deeper than measured; those tests had no larger supercell and no relaxation in the hybrid. This method failed a later check on impurities of many sorts, though it would have passed without the cases in Ge. It missed 6 of 24 measured levels, and we allowed at most a fifth. With each missed one put at a band edge, it was off by 19% of the gap on average, and a guess of mid-gap by 28%. That leaves out 82 more, which it hadn't settled or hadn't been run for. Of the 17 in hosts other than Ge it missed 3, and was off by 14%, against that guess's 25%. Any check of this hybrid's levels against measurement, here or in the notes, used r²SCAN's step from the supercell's highest filled level to the valence-band top. None was repeated with the hybrid's own step, which is used here. That step is calculated in our DFT code, and is taken to be the same in VASP."}, "notes": ["Charges from +1 to −1 were calculated, in a supercell of 54 atoms whose images lie 11.8 Å apart. There, at one mean-value k-point, away from Γ, VASP relaxed eight defect structures with PBEsol, and then, with r²SCAN, the best at each charge that the defect held. A relaxation stops, often at its first step in the second functional, once it is predicted to gain under 4 meV more in the first or 8 meV in the second, and that gain is counted. One that runs out of steps may have up to 50 meV left. The size correction (after Kumagai and Oba) uses a static permittivity of 13.0.", "Only the nearest neighbours are listed, so longer bonds may be left out."], "caution": "Some of these results are doubtful; see the notes after them.", "values": {"host_band_gap_eV": 1.01, "stable_charges": [0, -1], "further_charges_may_be_stable": true, "transition_levels": [{"charges": "0/-1", "above_valence_band_eV": null, "below_conduction_band_eV": null}]}, "structure": {"cell": {"a": 5.545}, "sites": [["Ge", "4a", 0, 0, 0], ["Si", "4c", 0.25, 0.25, 0.25]], "relaxed_in": "r²SCAN", "starting_structure": "a calculated one from the Materials Project"}, "ground_state": {"method": "r²SCAN", "program": "our DFT code", "energy_above_hull_meV_per_atom": 13, "magnetic_order": "none"}, "notes_on_the_results": {"notes": ["VASP then relaxed the perfect cell and three of the defect's structures in DD-RSH-CAM, on the same lattice. The perfect cell's atoms hardly moved. The valence-band top is the perfect cell's highest level, moved by DD-RSH-CAM's own step from its k-point to the true top, and the gap of 1.0 eV is DD-RSH-CAM's by our DFT code. The step from the perfect cell's highest filled level to the valence-band top is 0.23 eV, by two DD-RSH-CAM runs in our DFT code on r²SCAN's structures: the perfect supercell at its one k-point, and the crystal's own cell on a k-mesh. Having only one k-point shifts that level, usually downwards through the exact exchange, and counting the step from it cancels that error. DD-RSH-CAM's share of exact exchange falls from 100% at short range to 8% at long range, which is the inverse of the crystal's electronic permittivity, and is half way between at 0.4 Å.", "A carrier is widely spread in the hybrid. In so small a cell its exchange with itself and the size correction then make its level too deep, so that isn't settled. In our tests such acceptors came out 0.15 to 0.35 eV deeper than measured.", "A charge of +1 isn't counted, since its last carriers are probably the band's own, which only so small a cell holds near the defect.", "With r²SCAN, VASP also relaxed the states that are stable or nearly so in a larger supercell, of 128 atoms whose images lie 15.7 Å apart, and corrected them likewise. That changed their energies by 0.00 eV at +1, −0.01 eV at 0 and −0.07 eV at −1. DD-RSH-CAM wasn't run in that cell, and its energies at those charges are given the same changes.", "As the Fermi level rises through the gap, the defect's charge seems to go from +1 to 0, then −1. (+1/0) isn't settled, and came out 0.08 eV above the valence-band top and 0.93 eV below the conduction-band bottom. (0/−1) isn't settled, and came out 0.27 eV above the valence-band top and 0.74 eV below the conduction-band bottom.", "Counting from the valence-band top, the study from r²SCAN's energies, in HSE06's gap of 1.1 eV, has (0/−1) at 0.14 eV. That puts (0/−1) 0.95 eV below HSE06's conduction-band bottom.", "At a charge of −1, it has 4 Si at 2.50 Å, where Ge had 4 Si at 2.40 Å. At a charge of 0, with one unpaired electron and 54% of the atoms' spin on one In, three Si and two Ge, it has 4 Si at 2.51 to 2.56 Å, where Ge had 4 Si at 2.40 Å. At a charge of +1, it has 4 Si at 2.50 to 2.60 Å, where Ge had 4 Si at 2.40 Å.", "The defect's own relaxation in DD-RSH-CAM gained 0.01 eV at +1, 0.01 eV at 0 and 0.00 eV at −1. At a charge of +1 and 0 a carrier has a wide orbital, which in so small a cell gains up to 0.14 eV too much by exchange with itself, so it may be bound that much less.", "The following capture's numbers are only for information, and aren't settled, since its level isn't. At a charge of 0 the defect can capture an electron from the conduction-band bottom, which frees 0.74 eV. The atoms then move, by 1.0 amu^½ Å in mass-weighted distance, and give 0.12 eV to phonons, so the emission peaks at 0.62 eV. By the forces that set off that motion, the phonons' mean energy is 42 meV, and so the Huang–Rhys factor is 2.9. That makes the band 0.17 eV wide at half its height in the cold, and 0.21 eV at 300 K. The two states' parabolas cross 0.79 eV up, which is the classical barrier to capture without light. Any error in DD-RSH-CAM's gap passes into these energies.", "Another form of this crystal is 5 meV per atom lower, so this one may be unstable to a distortion that this supercell can't hold.", "The functionals r²SCAN, HSE06 and DD-RSH-CAM agree that this defect can turn negative (an acceptor level), and that it is stable at a charge of 0 and −1. A level counts here however deep it is, and needn't dope the crystal. Further charges may be stable in HSE06 and DD-RSH-CAM. No level has a value in two of them. These results aren't independent: each hybrid starts from r²SCAN's structures and spins and tries no other charge, and r²SCAN takes HSE06's band edges.", "The remaining notes are on the crystal's structure and ground state.", "At its size, the gap in r²SCAN is typically 20 to 40% too narrow, by our tests, and can be under half the real one."]}, "run_times": {"this_property": ["Our DFT code, r²SCAN DFPT permittivity and Born charges with their ground state (2 atoms, 7×7×7 k-mesh, 10×10×10 k-mesh for the density and further k-points of its own for the field's response): 20 s on 4 vCPUs (Intel Xeon Platinum 8488C).", "Our DFT code, RPA@r²SCAN dielectric matrix at one q-point with its ground state (2 atoms, 2×2×2 k-mesh, 383 empty bands, 150 eV screening cutoff): 2 s on 4 vCPUs (AMD EPYC).", "Our DFT code, DD-RSH-CAM single point (2 atoms, 7×7×7 k-mesh): 4 s on 16 vCPUs (AMD EPYC).", "Our DFT code, DD-RSH-CAM's screened stand-in single point with band energies (2 atoms, 7×7×7 k-mesh, bands at 3 k-points): 7 s on 16 vCPUs (AMD EPYC).", "Our DFT code, r²SCAN single point (2 atoms, 6×6×6 k-mesh): 2 s on 4 vCPUs (AMD EPYC 9R05).", "Our DFT code, HSE06 single point with band energies (2 atoms, 7×7×7 k-mesh, bands at 3 k-points): 6 s on 16 vCPUs (AMD EPYC).", "Our DFT code, r²SCAN single point with band energies (2 atoms, 432 k-points, bands at 4 k-points): 3 s on 4 vCPUs (Intel Xeon 6975P-C).", "Our DFT code, r²SCAN DFPT Γ-point phonons, permittivity and Born charges with their ground state (2 atoms, 7×7×7 k-mesh, 10×10×10 k-mesh for the density and further k-points of its own for the field's response): 12 s on 4 vCPUs (Intel Xeon 6975P-C).", "pydefect, finite-size charge corrections, 15 runs: 1 to 5 s each on 4 vCPUs (AMD EPYC), summing to 35 s.", "Our DFT code, DD-RSH-CAM single point of the perfect supercell for the step to the valence-band top (54 atoms, 1 k-point): 11 s on 16 vCPUs (Intel Xeon).", "Our DFT code, DD-RSH-CAM single point with band edges for the step to the valence-band top (2 atoms, 576 k-points): 10 s on 16 vCPUs (Intel Xeon).", "Its runs, timed or not, include those on the perfect crystal, and the semilocal search for the defect's structures."]}}